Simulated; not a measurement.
{"kind": "the pinning of a ferroelectric domain wall by a point defect", "material": "GaN", "phase": "wurtzite (P6₃mc), whose non-polar parent has flat hexagonal layers. That phase is assumed, and needn't be the stable one, nor switch in practice", "condition": "on its own relaxed lattice", "wall": "180° wall on (10-10), the zigzag inversion boundary IDB*", "defect": "As in place of N, neutral", "site": "at (0.667, 0.333, 0) of the non-polar parent's cell", "method": "Plane-wave PAW DFT at 0 K, with no applied field and no zero-point energy, in our DFT code, whose builds are named with the runs below. The main method is r²SCAN+rVV10, on whose forces the structures were relaxed. The periodic cell has 216 sites and two walls, and is 25 Å long. Its vectors are held at the clean cell's, midway through a step. The defect repeats every 9.5 Å along the wall, one to 99 Å², and every energy is for that area. One wall was put at 4 places, 2.8 Å apart. At each, the defect began on its own site, wherever the switching had carried that, and its diffusion wasn't searched. Deep in a domain the defect lies 7.3 Å or more from either wall. Each time DFT relaxed it, the learned potential PET-MAD then relaxed 11 shaken copies, and DFT tried the lowest other forms that it found, and those from the wall's other places, if any. A wall's stated distance leaves out any slide or lean of under a fifth of a step. At its lowest place, the host's moves and any empty site count from a clean cell whose wall lies only about there, which can shift them by 0.1 Å or more. A climbing elastic band joins each place to the next. It began on the clean wall's path, and on another too where PET-MAD found a lower one from other orders of the moving rows. The wall was held flat, so that all the rows of atoms in one plane reverse together, and PET-MAD proposed the band's steps. A wall that moves row by row meets lower barriers. The values in r²SCAN, PBEsol, LDA and HSE06 are single points on the main method's structures, stretched to each one's own lattice, which tend to agree better than separate relaxations would. Our DFT code's energies are on a shifted 2×2×1 k-mesh, at a cutoff of 540 eV (510 in HSE06). Its search for lower electronic states was on for each of those points, which were closed shells, without spin.", "numerical_checks": "For 55 cases in AlN, GaN and ZnO, a cell of 1.5 or 2 times the area, with longer columns, changed 54 bindings by 0.012 eV on average (7% of their mean size, and 0.15 eV at most, though some under 0.04 eV rose by half or more), and one by 0.22 eV, or 46% (GaN's N vacancy with a charge of +3, which took another form in the wider cell). But the barrier through the defect, less the clean wall's, fell in 46 of the 47 that have one, on average by about 100% of its mean size, and in nine enough to change its sign. For three defects in PbTiO₃, at 2.25 times the area, those two changes were 27% and 87%. For six at HfO₂'s Pbca wall, at twice the area, they were 7% and 104%, and for a charged vacancy the second changed sign. At another of HfO₂'s (010) walls three bindings fell by 8 to 38%, most for a charged vacancy that had held the wall partway through a step. So barriers, and such bindings, hold only for the cell that is named. Other walls of fluorites, and the niobates, hadn't been compared so. In 16 cases VASP's bindings on the same structures differed by 4% on average. Three times as many shaken copies changed none of 15 defects in AlN, HfO₂ and PbTiO₃ by over 1 meV, but shakes can miss a lower form altogether. Only fluorites can have had such starts, and the method says if they did. ", "series": ["The 180° wall on (10-10), the zigzag inversion boundary IDB*, in GaN, on its own relaxed lattice, with a defect at (0.667, 0.333, 0) of the non-polar parent's cell, in a supercell of 216 sites, changing the defect"], "lab_check": "No measured barrier or binding energy was found, nor any directly measured wall energy, so those are unchecked. The main method met five of six marks on walls' structure and gap, which were set beforehand. At GaN's (10-10) wall one domain's Ga layers lie 7.5 pm along c from the other's N layers, against a measured 8 ± 1 (7% less), and the wall expands by 4.7 pm, against 0 ± 4, which is the miss (1.7% of the planes' spacing; Labat et al., doi:10.1021/acsnano.5b03857). That plane is lower than (11-20), as is seen. The gap there is unchanged within 0.4%, where luminescence suggests a fall of 0.55% (arXiv:1607.04036). That met its mark only barely, so small changes of a gap shouldn't be trusted. In GaN with 31% Sc, the steps between facing columns are 2% larger for the metals, and 15% smaller for N, than those imaged in a film that its authors modelled at that share (arXiv:2312.08645).", "frame": "The wall lies in the xy plane, with the domain A above it and B below, and a step moves it upwards, so that B grows. From the non-polar parent, A's cations are shifted against its anions towards +x, and B's towards −x, and at a 90° wall both towards +z as well. A row is a line of atoms along x.", "meanings": "The binding energy is how far the lowest of the wall's places lies below the defect deep in the domain that it prefers. It's about zero or negative for a defect that repels the wall. The highest climb is the largest rise from any place to a later one as the wall passes, where steps beyond those calculated are taken to have the clean barrier.", "binding_energy_eV": {"r²SCAN+rVV10": 0.025, "r²SCAN": 0.024, "PBEsol": 0.022, "LDA": 0.023, "HSE06": 0.025}, "energy_deep_in_B_less_that_deep_in_A_eV": {"r²SCAN+rVV10": 0.0, "r²SCAN": 0.0, "PBEsol": 0.0, "LDA": 0.0, "HSE06": 0.0}, "clean_wall's_barrier_eV": {"r²SCAN+rVV10": 3.439, "r²SCAN": 3.418, "PBEsol": 3.305, "LDA": 3.459, "HSE06": 3.425}, "barrier_of_the_step_through_the_defect_upwards_and_downwards_eV": {"r²SCAN+rVV10": [3.568, 3.517], "r²SCAN": [3.569, 3.498], "PBEsol": [3.407, 3.366], "LDA": [3.557, 3.524], "HSE06": [3.598, 3.522]}, "highest_climb_to_pass_the_defect_upwards_and_downwards_eV": {"r²SCAN+rVV10": [3.687, 3.713], "r²SCAN": [3.683, 3.708], "PBEsol": [3.527, 3.549], "LDA": [3.679, 3.702], "HSE06": [3.721, 3.747]}, "agreement": "The methods agree on the sign of the defect's binding energy to the wall, and span 12% of the largest value. The methods agree on the sign of the barrier of the step through the defect, as the mean of its two directions, less the clean wall's, and span 39% of the largest value. The methods agree on the sign of the highest climb to pass the defect, in the harder direction, less the clean wall's barrier, and span 25% of the largest value.", "as_the_wall_passes": {"states": ["defect deep in A", "wall 4.6 Å below the defect", "top of band 1", "wall 1.8 Å below the defect", "top of band 2", "wall 0.9 Å above the defect", "top of band 3", "wall 3.7 Å above the defect", "defect deep in B"], "energies_eV": {"r²SCAN+rVV10": [0.0, 0.003, 3.49, 0.119, 3.687, 0.17, 3.473, -0.025, 0.0], "r²SCAN": [0.0, 0.002, 3.462, 0.115, 3.683, 0.185, 3.453, -0.024, 0.0], "PBEsol": [0.0, 0.002, 3.362, 0.12, 3.527, 0.161, 3.329, -0.022, 0.0], "LDA": [0.0, 0.002, 3.516, 0.122, 3.679, 0.155, 3.478, -0.023, 0.0], "HSE06": [0.0, 0.002, 3.469, 0.123, 3.721, 0.2, 3.478, -0.025, 0.0]}}, "in_r²SCAN+rVV10": {"clean_wall_energy_mJ_per_m2": 343, "single_domain": {"lattice_Å": {"a": 3.177, "c": 5.174}, "change_of_polarisation_as_the_wall_passes_by_Berry_phases_µC_per_cm2": 268.4}, "deep_in_A": {"As in place of N": {"distances_to_the_nearest_counter_ions_Å": [2.24, 2.24, 2.25, 2.26, 3.21], "Bader_charge": -1.02}, "furthest_move_of_a_host_atom": "Ga, by 0.35 Å"}, "deep_in_B": {"As in place of N": {"distances_to_the_nearest_counter_ions_Å": [2.24, 2.24, 2.25, 2.26, 3.21], "Bader_charge": -1.02}, "furthest_move_of_a_host_atom": "Ga, by 0.34 Å"}, "at_the_lowest_of_the_wall's_places": {"As in place of N": {"distances_to_the_nearest_counter_ions_Å": [2.24, 2.24, 2.26, 2.26, 3.2], "Bader_charge": -1.02}, "furthest_move_of_a_host_atom": "Ga, by 0.34 Å"}}, "from_the_last_filled_level_to_the_first_empty_one_on_the_k-mesh_deep_in_A_deep_in_B_and_at_the_lowest_place_eV": {"r²SCAN+rVV10": [2.97, 2.97, 2.94], "HSE06": [3.7, 3.7, 3.67], "with_the_walls_and_no_defect": {"r²SCAN+rVV10": 3.28, "HSE06": 4.11}}, "structure_in_r²SCAN+rVV10": {"about": "The atoms within 3.9 Å of the defect at the lowest of the wall's places, in Å from it.", "atoms": ["As 0.000 0.000 0.000", "Ga -0.757 1.803 -1.101", "Ga -0.757 -1.803 -1.101", "Ga 2.259 0.000 -0.044", "Ga -0.772 -0.001 2.128", "Ga -3.200 0.000 -0.047", "N -0.018 -3.231 -0.040", "N -0.018 3.231 -0.040", "N -0.044 1.631 2.799", "N -0.044 -1.632 2.799", "N 2.665 0.000 1.860", "N -2.682 -0.001 1.855", "N 2.665 1.632 -0.990", "N 2.665 -1.633 -0.990", "N -2.685 1.634 -0.996", "N -2.685 -1.634 -0.996", "N -0.020 -1.636 -2.878", "N -0.020 1.638 -2.879", "Ga 1.945 1.578 2.701", "Ga 1.945 -1.578 2.701", "Ga 1.930 3.169 -0.056", "Ga 1.930 -3.169 -0.056", "Ga -0.655 3.172 1.812", "Ga -0.655 -3.173 1.812", "Ga 1.935 -1.596 -2.794", "Ga 1.935 1.597 -2.794", "Ga -0.653 0.001 -3.722"]}, "run_times": ["r²SCAN+rVV10 relaxation of the unit cell in our DFT code, with starts or steps proposed by the learned potential PET-MAD, and its Berry phases (4 atoms): 25 s on 8 vCPUs (AMD EPYC).", "r²SCAN+rVV10 relaxations and elastic bands of a clean wall in our DFT code, with starts or steps proposed by the learned potential PET-MAD (36 atoms): 317 s on 8 vCPUs (AMD EPYC).", "r²SCAN+rVV10 single points in our DFT code, with a search for lower electronic states (36 atoms): 57 s on 8 vCPUs (AMD EPYC).", "r²SCAN+rVV10 relaxations and elastic bands of the clean wall in the defect's cell, in our DFT code, with starts or steps proposed by the learned potential PET-MAD (216 atoms): 1,372 s on 32 vCPUs (AMD EPYC).", "r²SCAN+rVV10 relaxations of the defect with the wall at one place, in our DFT code, with starts or steps proposed by the learned potential PET-MAD, 6 runs (216 atoms): 156 to 230 s each on 16 vCPUs (AMD EPYC).", "r²SCAN+rVV10 relaxations in our DFT code, where the defect's forms at the wall's places differed, from each other's: 5 s on 16 vCPUs (AMD EPYC).", "r²SCAN+rVV10 elastic bands of one step of the wall, in our DFT code, with starts or steps proposed by the learned potential PET-MAD, 3 runs (216 atoms): 1,352 to 1,880 s each on 16 vCPUs (AMD EPYC).", "r²SCAN+rVV10 single points in our DFT code, with a search for lower electronic states, 2 runs (216 atoms): 288 to 524 s each on 16 vCPUs (AMD EPYC).", "r²SCAN relaxation of the unit cell in our DFT code, with starts or steps proposed by the learned potential PET-MAD, and its Berry phases (4 atoms): 25 s on 8 vCPUs (AMD EPYC).", "r²SCAN single points in our DFT code, with a search for lower electronic states, 2 runs (216 atoms): 179 to 398 s each on 16 vCPUs (AMD EPYC).", "PBEsol relaxation of the unit cell in our DFT code, with starts or steps proposed by the learned potential PET-MAD, and its Berry phases (4 atoms): 22 s on 8 vCPUs (AMD EPYC).", "PBEsol single points in our DFT code, with a search for lower electronic states, 2 runs (216 atoms): 154 to 318 s each on 16 vCPUs (AMD EPYC).", "LDA relaxation of the unit cell in our DFT code, with starts or steps proposed by the learned potential PET-MAD, and its Berry phases (4 atoms): 28 s on 8 vCPUs (AMD EPYC).", "LDA single points in our DFT code, with a search for lower electronic states, 2 runs (216 atoms): 149 to 400 s each on 16 vCPUs (AMD EPYC).", "HSE06 relaxation of the unit cell in our DFT code, with starts or steps proposed by the learned potential PET-MAD (4 atoms): 28 s on 8 vCPUs (AMD EPYC).", "HSE06 single points in our DFT code, with a search for lower electronic states, 2 runs (216 atoms): 109 to 226 s each on one H200."]}